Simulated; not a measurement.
{"formula": "RbSbB2O6", "space_group": "Pmn2_1", "property": "piezoelectric response", "method": {"name": "r²SCAN, from the Berry phases and stresses of strained cells, the Born charges and the vibrations at Γ, at 0 K", "program": "dft", "known_error": "In our tests of r²SCAN on three crystals like wurtzite, d₃₃ was 2 to 20% from the measured one, and a soft crystal's coefficients, or those whose electrons' and atoms' parts largely cancel, can be much further off."}, "notes": ["The values leave out spin–orbit coupling.", "The remaining notes are on the crystal's structure and ground state.", "The gap in r²SCAN is typically 20 to 30% too narrow, by our tests."], "caution": "The crystal's structure or ground state is in some doubt; see the notes after the results.", "values": {"largest_longitudinal_e_C_per_m2": null, "largest_longitudinal_d_pC_per_N": null, "largest_shear_d_pC_per_N": null, "size_of_hydrostatic_d_pC_per_N": null, "largest_longitudinal_g_mV_m_per_N": null, "largest_thickness_coupling_k2_percent": null, "largest_shear_thickness_coupling_k2_percent": null, "largest_clamped_film_e31f_C_per_m2": null, "largest_harvesting_figure_GPa": null, "e_C_per_m2": null, "d_pC_per_N": null}, "structure": {"cell": {"a": 7.381, "b": 3.837, "c": 9.429}, "sites": [["Rb", "2a", 0, 0.0619, 0], ["Sb", "2a", 0, 0.3762, 0.4045], ["B", "4b", 0.1698, 0.5181, 0.6858], ["O", "2a", 0, 0.5459, 0.7502], ["O", "2a", 0, 0.8769, 0.4064], ["O", "4b", 0.1852, 0.356, 0.2561], ["O", "4b", 0.1928, 0.3862, 0.5527]], "relaxed_in": "r²SCAN", "starting_structure": "a calculated one from the Materials Cloud three-dimensional crystals database, as copied in the data set Massive Atomic Diversity"}, "ground_state": {"method": "r²SCAN", "program": "dft", "energy_above_hull_meV_per_atom": 25, "magnetic_order": "none"}, "notes_on_the_results": {"notes": ["No reliable coefficients were found. A vibration at Γ is imaginary, at 58i cm⁻¹, so in r²SCAN the crystal would distort, unless zero-point motion or heat holds it. The response to a strain is given only at a minimum. That vibration's kinetic energy is 70% O, 16% Rb and 10% B. Moving the atoms along the vibration at 58i cm⁻¹ would lower the space group to P2_1.", "The remaining notes are on the crystal's structure and ground state.", "The crystal lies 25 meV per atom above another structure of this formula, a measured one (COD 7224085) in space group Cc."]}, "run_times": {"this_property": ["r²SCAN DFPT Γ-point phonons, permittivity and Born charges with their ground state (20 atoms, 36 k-points, further k-points of its own for the field's response): 1.8 min on 4 vCPUs (AMD EPYC 9R45)."]}}